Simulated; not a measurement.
{"material": "amorphous Y₀.₈Si₀.₂O₁.₆ on monolayer MoSe₂", "family": "amorphous insulators on monolayer channels", "design": {"channel": "MoSe2", "host": "Y", "guest": "Si", "share": 0.2, "nitrogen": 0}, "what": "one periodic stack of amorphous Y₀.₈Si₀.₂O₁.₆ and monolayer MoSe₂, with two interfaces", "formula": "Mo12Y36H8O76Se24Si9", "method": "A stack is periodic, with one perfect trigonal prismatic sheet of 12 formula units between the two faces of a film of the insulator. The film was melted and quenched alone by the learned potential PET-MAD, with every mass set to 25 u, and four hydrogens on each face, which extra anions balance (two H₂O in an oxide). Restraints kept it within 21 Å, the anions apart, and each hydrogen on an anion near its face. That potential, with D3's dispersion, laid the sheet on the film and set the stack's height. Then r²SCAN+rVV10 relaxed its atoms for up to about eight steps at Γ, and r²SCAN at one other k-point lined up the sheet and the film's middle by the potentials at their atoms. The insulator's edges are medians over 6 cells of the glass alone, which PET-MAD quenched and r²SCAN relaxed. They are from PBE0 with 1/ε∞ of exact exchange, in one snapshot of PET-MAD's zero-point and 300 K vibrations. The sheet is cut from the 2H crystal, as r²SCAN+rVV10 relaxes that. Its edges are the free sheet's in HSE06, each moved as spin–orbit coupling moves r²SCAN's. The code is our DFT code, but for the crystal, the spin–orbit shifts and the glass's ε∞, which are VASP's.", "check_against_measurements": {"summary": "This method failed its check, against 20 barriers for holes by photoemission on MoS₂ and WS₂ of one or more layers. A change of insulator was 1.31 eV off (root mean square), where 0.5 was allowed and predicting no change gives 1.28. The values were 1.0 eV off, and the worst, one each of TiO₂ and ZnO, 2.5 eV. Three changes of channel on silica were 0.95 eV off, against 0.57. Six conduction edges by internal photoemission were from 0.4 eV too low to 1.4 eV too high. These figures are from before hydrogen was tethered to the anions in the melt. The channel's gap, which the barrier for electrons subtracts, is unchecked, as are the density, the permittivity and the bonds.", "properties": {}}, "caveats": ["The barriers rest on the dipoles of the film's faces, which the potential and the assumed amount of hydrogen set, and the standard errors leave that out. The potential feels no long-range field, and nothing keeps a film unpolarised. So a stack's barriers are for the film's middle, between faces whose own can differ by 2 eV. An insulator that is grown on a sheet may meet it quite differently, and its screening of the sheet's gap isn't included.", "A stack has a gap if r²SCAN gives it over 0.3 eV at its one k-point. The others are averaged in, and the mean is unsound if they are the majority.", "By our own rule, a cell is partly crystallised if its cations' strongest Bragg peak is over half a perfect crystal's. Glassy ones have 0.15 to 0.4 of it, and some lie between.", "The hybrid's gaps of these glasses can miss those of real films by about 2 eV either way. Silica's is 9.9 eV against a measured 8.9 (Afanas'ev and Stesmans, 2000).", "The quick quench leaves defects in some films, such as molecules of water, or silicon with under four anions."], "this_stack": {"electron_barrier_ev": 2.779, "hole_barrier_ev": 1.693, "r2scan_gap_at_one_k_point_ev": 1.658}, "mean_of_all_stacks": {"electron_barrier_ev": 2.972, "hole_barrier_ev": 1.5, "percent_with_a_gap": 100.0}, "partly_crystallised": false, "strongest_bragg_peak_of_the_cations": 0.211, "closest_pair_across_without_hydrogen": {"atoms": "Se–O", "angstrom": 2.99}, "hydrogens_on_no_anion": 0, "oxygens_with_two_or_more_hydrogens": 0, "silicons_with_under_four_anions": 0, "quench_ps": 14.7, "structure_from_learned_potential": {"lattice_angstrom": [[11.46, 0.0, 0.0], [-5.73, 9.924, 0.0], [0.0, 0.0, 25.453]], "sites_fractional": [["Mo", 0.166, 0.6518, 0.0621], ["Se", 0.8317, 0.3173, 0.9969], ["Se", 0.8324, 0.3183, 0.1269], ["Mo", 0.3316, 0.9842, 0.0622], ["Se", 0.9997, 0.6518, 0.9966], ["Se", 0.9979, 0.6504, 0.1259], ["Mo", 0.1672, 0.1538, 0.0613], ["Se", 0.8333, 0.8192, 0.9961], ["Se", 0.8329, 0.8175, 0.1259], ["Mo", 0.3339, 0.4885, 0.0613], ["Se", 0.9995, 0.152, 0.9968], ["Se", 0.9992, 0.1523, 0.1266], ["Mo", 0.4987, 0.8189, 0.0618], ["Se", 0.1661, 0.4857, 0.9965], ["Se", 0.1659, 0.4852, 0.1272], ["Mo", 0.5023, 0.3197, 0.0628], ["Se", 0.167, 0.9869, 0.9966], ["Se", 0.1651, 0.9874, 0.126], ["Mo", 0.6666, 0.6524, 0.0614], ["Se", 0.3367, 0.3207, 0.9979], ["Se", 0.3346, 0.3233, 0.1252], ["Mo", 0.8322, 0.9843, 0.0617], ["Se", 0.5004, 0.6537, 0.9963], ["Se", 0.5005, 0.6538, 0.1266], ["Mo", 0.6659, 0.1506, 0.0621], ["Se", 0.3317, 0.8189, 0.9969], ["Se", 0.3315, 0.8182, 0.1276], ["Mo", 0.8322, 0.4846, 0.0617], ["Se", 0.4989, 0.1513, 0.9975], ["Se", 0.4987, 0.1492, 0.1273], ["Mo", 0.9994, 0.8185, 0.0613], ["Se", 0.6658, 0.4847, 0.9967], ["Se", 0.6677, 0.4874, 0.1271], ["Mo", 0.9996, 0.3194, 0.0618], ["Se", 0.6658, 0.9848, 0.9966], ["Se", 0.666, 0.9839, 0.1266], ["O", 0.2107, 0.1465, 0.3573], ["Si", 0.0695, 0.7149, 0.7162], ["O", 0.5204, 0.9927, 0.7721], ["O", 0.9891, 0.7337, 0.5382], ["O", 0.0354, 0.5224, 0.4589], ["O", 0.9561, 0.4041, 0.7031], ["O", 0.8418, 0.8707, 0.5282], ["O", 0.9524, 0.3748, 0.8614], ["O", 0.5315, 0.5905, 0.261], ["O", 0.0821, 0.3456, 0.6012], ["Y", 0.8685, 0.3402, 0.4287], ["Y", 0.1311, 0.2825, 0.4821], ["Si", 0.1686, 0.2885, 0.7319], ["O", 0.7475, 0.3671, 0.489], ["Y", 0.1747, 0.8316, 0.5857], ["O", 0.4518, 0.1649, 0.4582], ["O", 0.6094, 0.7285, 0.3579], ["O", 0.326, 0.3659, 0.4282], ["O", 0.0083, 0.0745, 0.4568], ["Si", 0.2686, 0.6155, 0.5497], ["O", 0.4517, 0.8382, 0.2698], ["O", 0.1023, 0.6791, 0.3394], ["O", 0.598, 0.3119, 0.6229], ["Y", 0.9282, 0.6993, 0.3653], ["Y", 0.3532, 0.1623, 0.5528], ["O", 0.301, 0.3992, 0.3229], ["O", 0.2316, 0.407, 0.6879], ["Y", 0.6111, 0.963, 0.3785], ["Si", 0.6779, 0.7416, 0.4167], ["O", 0.8555, 0.352, 0.5953], ["Y", 0.134, 0.5226, 0.6562], ["O", 0.268, 0.4891, 0.5184], ["O", 0.8641, 0.0517, 0.8697], ["Y", 0.4827, 0.3256, 0.7002], ["O", 0.4037, 0.9153, 0.4087], ["Y", 0.3999, 0.6251, 0.3122], ["O", 0.7577, 0.839, 0.6502], ["O", 0.9421, 0.6108, 0.752], ["O", 0.3357, 0.6129, 0.6049], ["O", 0.0436, 0.1476, 0.7055], ["O", 0.9575, 0.8888, 0.3212], ["O", 0.7754, 0.1438, 0.7611], ["Y", 0.9153, 0.5206, 0.5338], ["O", 0.9847, 0.1571, 0.2812], ["Y", 0.7407, 0.7557, 0.2827], ["O", 0.3105, 0.9876, 0.2906], ["O", 0.8236, 0.9297, 0.228], ["Y", 0.535, 0.0728, 0.2571], ["O", 0.6049, 0.5931, 0.4432], ["Y", 0.2082, 0.7556, 0.2701], ["O", 0.2102, 0.2625, 0.8998], ["O", 0.6179, 0.2478, 0.7267], ["Si", 0.9316, 0.2679, 0.579], ["O", 0.0899, 0.8215, 0.4199], ["O", 0.2816, 0.2426, 0.7433], ["O", 0.3226, 0.2105, 0.6375], ["O", 0.0187, 0.6646, 0.6546], ["Y", 0.7942, 0.0185, 0.5019], ["Y", 0.4156, 0.5985, 0.4561], ["O", 0.2288, 0.9614, 0.5147], ["O", 0.5186, 0.3885, 0.5371], ["O", 0.8388, 0.8156, 0.4137], ["Si", 0.245, 0.2996, 0.3741], ["O", 0.617, 0.8251, 0.4485], ["O", 0.0943, 0.285, 0.3838], ["Y", 0.3885, 0.0942, 0.3755], ["Y", 0.8086, 0.4616, 0.6815], ["O", 0.4524, 0.6745, 0.7347], ["Y", 0.0689, 0.3724, 0.3056], ["O", 0.201, 0.6285, 0.8284], ["Y", 0.133, 0.0167, 0.2748], ["O", 0.7386, 0.1136, 0.2412], ["Y", 0.374, 0.7705, 0.7762], ["O", 0.7513, 0.8819, 0.7537], ["O", 0.5095, 0.3178, 0.3492], ["O", 0.9366, 0.2574, 0.5137], ["O", 0.2124, 0.5656, 0.2688], ["O", 0.5945, 0.2964, 0.2435], ["O", 0.0759, 0.9336, 0.6163], ["O", 0.8954, 0.3552, 0.339], ["O", 0.2135, 0.2276, 0.5426], ["O", 0.5151, 0.4882, 0.6297], ["Si", 0.827, 0.0494, 0.2628], ["Y", 0.4302, 0.9687, 0.4944], ["Y", 0.162, 0.051, 0.6856], ["O", 0.0805, 0.8238, 0.2315], ["Y", 0.1925, 0.7052, 0.419], ["Y", 0.6318, 0.1337, 0.6002], ["Y", 0.2963, 0.3878, 0.6045], ["O", 0.7835, 0.5927, 0.2968], ["O", 0.3212, 0.6219, 0.3902], ["O", 0.1304, 0.6089, 0.5693], ["Y", 0.8637, 0.7833, 0.5962], ["O", 0.6268, 0.0454, 0.5235], ["Y", 0.7031, 0.9684, 0.8172], ["O", 0.1823, 0.6654, 0.7256], ["Y", 0.8217, 0.0329, 0.689], ["Si", 0.6003, 0.4411, 0.5925], ["O", 0.7811, 0.4796, 0.3969], ["Y", 0.6322, 0.6925, 0.7094], ["Y", 0.0221, 0.4759, 0.7829], ["O", 0.1428, 0.8741, 0.7235], ["O", 0.8346, 0.1139, 0.5984], ["O", 0.6363, 0.0554, 0.6769], ["O", 0.2735, 0.2158, 0.2376], ["Y", 0.0349, 0.2333, 0.8611], ["Y", 0.592, 0.3879, 0.45], ["O", 0.7934, 0.1019, 0.4179], ["O", 0.505, 0.8076, 0.8495], ["O", 0.3382, 0.7347, 0.5048], ["O", 0.7598, 0.5523, 0.5906], ["Si", 0.6313, 0.1145, 0.7357], ["O", 0.5823, 0.1209, 0.3367], ["O", 0.1106, 0.3294, 0.7827], ["O", 0.7581, 0.9711, 0.3193], ["Y", 0.9462, 0.0481, 0.3744], ["Y", 0.0247, 0.8985, 0.4829], ["O", 0.409, 0.0091, 0.5845], ["O", 0.6629, 0.5146, 0.7147], ["Y", 0.4589, 0.3807, 0.2751], ["Y", 0.7266, 0.3853, 0.3218], ["H", 0.6376, 0.3332, 0.2101], ["H", 0.4858, 0.814, 0.2393], ["H", 0.0011, 0.7687, 0.211], ["H", 0.242, 0.2409, 0.2068], ["H", 0.8776, 0.3613, 0.8826], ["H", 0.3005, 0.3014, 0.8868], ["H", 0.486, 0.737, 0.8742], ["H", 0.2018, 0.6201, 0.8658]]}, "structure_after_r2scan": {"lattice_angstrom": [[11.46, 0.0, 0.0], [-5.73, 9.924, 0.0], [0.0, 0.0, 25.453]], "sites_fractional": [["Mo", 0.2107, 0.6204, 0.0602], ["Se", 0.8774, 0.2863, 0.9938], ["Se", 0.8781, 0.2862, 0.1247], ["Mo", 0.3769, 0.9537, 0.0594], ["Se", 0.0452, 0.6208, 0.9942], ["Se", 0.0441, 0.6203, 0.1254], ["Mo", 0.2125, 0.1224, 0.0591], ["Se", 0.8784, 0.7872, 0.994], ["Se", 0.8771, 0.7866, 0.1248], ["Mo", 0.3785, 0.4543, 0.0587], ["Se", 0.0436, 0.1194, 0.9944], ["Se", 0.0438, 0.1203, 0.1242], ["Mo", 0.5447, 0.7879, 0.0591], ["Se", 0.2116, 0.4556, 0.9943], ["Se", 0.2116, 0.453, 0.1248], ["Mo", 0.5457, 0.2872, 0.0596], ["Se", 0.2109, 0.9544, 0.994], ["Se", 0.2116, 0.9558, 0.1246], ["Mo", 0.7115, 0.621, 0.059], ["Se", 0.3798, 0.2876, 0.9936], ["Se", 0.3803, 0.2898, 0.124], ["Mo", 0.8764, 0.9526, 0.0594], ["Se", 0.545, 0.6213, 0.9935], ["Se", 0.5448, 0.6213, 0.1242], ["Mo", 0.7115, 0.1188, 0.0592], ["Se", 0.3767, 0.787, 0.9943], ["Se", 0.3779, 0.7879, 0.1252], ["Mo", 0.879, 0.4537, 0.0594], ["Se", 0.5445, 0.1197, 0.9942], ["Se", 0.5446, 0.1185, 0.1246], ["Mo", 0.0446, 0.7874, 0.0598], ["Se", 0.7119, 0.4536, 0.9941], ["Se", 0.7133, 0.4553, 0.1242], ["Mo", 0.045, 0.2875, 0.0591], ["Se", 0.7112, 0.9531, 0.9931], ["Se", 0.7105, 0.9528, 0.1243], ["O", 0.1918, 0.1504, 0.3561], ["Si", 0.0637, 0.7243, 0.7164], ["O", 0.5094, 0.0075, 0.774], ["O", 0.9759, 0.7443, 0.5394], ["O", 0.016, 0.5298, 0.4572], ["O", 0.9439, 0.4127, 0.704], ["O", 0.8289, 0.8829, 0.5299], ["O", 0.9533, 0.3946, 0.8635], ["O", 0.5191, 0.5888, 0.2613], ["O", 0.0689, 0.3532, 0.6003], ["Y", 0.8484, 0.3463, 0.428], ["Y", 0.1162, 0.2899, 0.4819], ["Si", 0.1595, 0.3009, 0.7323], ["O", 0.7323, 0.3757, 0.4893], ["Y", 0.1628, 0.8398, 0.5864], ["O", 0.4388, 0.1727, 0.4546], ["O", 0.5992, 0.7327, 0.3572], ["O", 0.3115, 0.3724, 0.4262], ["O", 0.9927, 0.0825, 0.4567], ["Si", 0.2545, 0.6241, 0.5485], ["O", 0.4453, 0.8482, 0.2777], ["O", 0.0895, 0.6865, 0.341], ["O", 0.5864, 0.3201, 0.6239], ["Y", 0.915, 0.7048, 0.3684], ["Y", 0.3371, 0.1689, 0.5562], ["O", 0.2803, 0.401, 0.3205], ["O", 0.2199, 0.4185, 0.6879], ["Y", 0.5952, 0.9672, 0.3755], ["Si", 0.6649, 0.7486, 0.4168], ["O", 0.8451, 0.3638, 0.5956], ["Y", 0.1178, 0.5294, 0.6549], ["O", 0.2525, 0.4976, 0.5168], ["O", 0.8564, 0.0798, 0.8752], ["Y", 0.4718, 0.3413, 0.7011], ["O", 0.3904, 0.9238, 0.407], ["Y", 0.3887, 0.6274, 0.3123], ["O", 0.7581, 0.8533, 0.6568], ["O", 0.9357, 0.6228, 0.7524], ["O", 0.3213, 0.621, 0.6037], ["O", 0.0338, 0.1597, 0.7067], ["O", 0.9453, 0.8929, 0.3225], ["O", 0.7646, 0.1618, 0.7638], ["Y", 0.9006, 0.5298, 0.5338], ["O", 0.9703, 0.1713, 0.2772], ["Y", 0.73, 0.7595, 0.2827], ["O", 0.2974, 0.9961, 0.2864], ["O", 0.8287, 0.9353, 0.2282], ["Y", 0.5224, 0.0802, 0.2568], ["O", 0.5916, 0.6011, 0.4443], ["Y", 0.1982, 0.7619, 0.273], ["O", 0.2109, 0.286, 0.904], ["O", 0.6064, 0.2625, 0.728], ["Si", 0.9174, 0.2761, 0.579], ["O", 0.0772, 0.829, 0.4218], ["O", 0.2721, 0.2553, 0.7444], ["O", 0.308, 0.2199, 0.6388], ["O", 0.0121, 0.6738, 0.6548], ["Y", 0.7781, 0.0266, 0.5009], ["Y", 0.4021, 0.606, 0.4554], ["O", 0.2176, 0.9716, 0.5152], ["O", 0.5038, 0.3925, 0.538], ["O", 0.8259, 0.8231, 0.4149], ["Si", 0.228, 0.3042, 0.3725], ["O", 0.6026, 0.8329, 0.4471], ["O", 0.0777, 0.291, 0.3831], ["Y", 0.3737, 0.1022, 0.3735], ["Y", 0.7967, 0.4706, 0.6823], ["O", 0.455, 0.69, 0.7408], ["Y", 0.0521, 0.3824, 0.3066], ["O", 0.1935, 0.6429, 0.8293], ["Y", 0.11, 0.0113, 0.2714], ["O", 0.7161, 0.1, 0.2358], ["Y", 0.3674, 0.7838, 0.7776], ["O", 0.7522, 0.9068, 0.7602], ["O", 0.4868, 0.3207, 0.3427], ["O", 0.9208, 0.2642, 0.5136], ["O", 0.2013, 0.5738, 0.2692], ["O", 0.576, 0.3, 0.2406], ["O", 0.0661, 0.9438, 0.6171], ["O", 0.8758, 0.364, 0.3379], ["O", 0.2004, 0.2365, 0.5421], ["O", 0.5009, 0.493, 0.6299], ["Si", 0.8175, 0.0533, 0.2601], ["Y", 0.4172, 0.9804, 0.493], ["Y", 0.15, 0.0599, 0.687], ["O", 0.0559, 0.8101, 0.2326], ["Y", 0.1808, 0.7139, 0.4205], ["Y", 0.6174, 0.1406, 0.6013], ["Y", 0.284, 0.3975, 0.6047], ["O", 0.7874, 0.6073, 0.2947], ["O", 0.3083, 0.6294, 0.3892], ["O", 0.1162, 0.6174, 0.5677], ["Y", 0.8507, 0.794, 0.5977], ["O", 0.6126, 0.0555, 0.5235], ["Y", 0.6958, 0.9915, 0.8216], ["O", 0.1747, 0.6722, 0.7257], ["Y", 0.8126, 0.0489, 0.6919], ["Si", 0.5876, 0.4479, 0.5931], ["O", 0.7582, 0.4838, 0.3961], ["Y", 0.6388, 0.7138, 0.7191], ["Y", 0.0153, 0.4885, 0.7832], ["O", 0.1383, 0.8839, 0.7233], ["O", 0.8198, 0.1235, 0.5997], ["O", 0.626, 0.069, 0.6792], ["O", 0.2381, 0.2135, 0.2323], ["Y", 0.0347, 0.2527, 0.863], ["Y", 0.5747, 0.3941, 0.4517], ["O", 0.7771, 0.1076, 0.4157], ["O", 0.4973, 0.828, 0.8524], ["O", 0.3243, 0.7434, 0.5033], ["O", 0.7464, 0.5614, 0.5905], ["Si", 0.6202, 0.1296, 0.7376], ["O", 0.5702, 0.1304, 0.3355], ["O", 0.1038, 0.3425, 0.7838], ["O", 0.7478, 0.9757, 0.3166], ["Y", 0.9322, 0.0545, 0.3748], ["Y", 0.0129, 0.9096, 0.4845], ["O", 0.3955, 0.0165, 0.5852], ["O", 0.6563, 0.529, 0.7153], ["Y", 0.4283, 0.3737, 0.2696], ["Y", 0.708, 0.3965, 0.3201], ["H", 0.6176, 0.3385, 0.207], ["H", 0.4933, 0.835, 0.249], ["H", 0.965, 0.7368, 0.2379], ["H", 0.1716, 0.2367, 0.2204], ["H", 0.8691, 0.3638, 0.8813], ["H", 0.3034, 0.3322, 0.893], ["H", 0.4797, 0.7565, 0.8764], ["H", 0.1927, 0.6352, 0.8668]]}, "definitions": "The barrier for holes is the channel's valence edge less the insulator's, and that for electrons is the insulator's conduction edge less the channel's. By our own rule, the glass's valence edge passes over one filled level for every 20 anions, which in oxides usually puts it 0.2 to 0.7 eV under the highest, and with nitrogen can put it further. Its conduction edge passes over up to as many empty levels that are spread over fewer than ten atoms.", "run_times": ["r²SCAN and HSE06 on the channel in our DFT code, 2 runs (3 to 12 atoms): 10 to 58 s each on 16 vCPUs (AMD EPYC).", "melt, quench and vibrations of the glass with PET-MAD, 6 runs (104 atoms): 2,905 to 3,006 s each on 4 vCPUs (AMD EPYC).", "r²SCAN relaxation of the glass in our DFT code, 6 runs (104 atoms): 149 to 583 s each on 16 vCPUs (AMD EPYC, Intel Xeon).", "levels of the glass in our DFT code, once with HSE06 and twice with dielectric-dependent PBE0, 6 runs (104 atoms): 224 to 432 s each on 16 vCPUs (AMD EPYC, Intel Xeon).", "melt and quench of the film with PET-MAD, 16 runs (129 atoms): 1,687 to 2,812 s each on 4 vCPUs (AMD EPYC).", "relaxation of the sheet on the film with PET-MAD and D3, 16 runs (165 atoms): 258 to 658 s each on 4 vCPUs (AMD EPYC, Intel Xeon).", "r²SCAN+rVV10 relaxation of the stack in our DFT code, 16 runs (165 atoms): 58 to 245 s each on 16 vCPUs (AMD EPYC, Intel Xeon)."]}